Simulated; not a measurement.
{"formula": "CaSn2S5", "space_group": "P-1", "property": "relaxed structure and formation energy", "method": {"name": "r²SCAN+rVV10", "program": "dft"}, "notes": ["A learned potential took the relaxation's first steps, and DFT finished it. No distortion of lower symmetry was looked for, except any that an order of spins or orbitals brings, so the crystal may be unstable against one.", "The values with spin–orbit coupling rest on a further run, with no atom moved. All the others leave it out.", "The hull is built from a list of measured and predicted phases of these elements, in the same method. Most of those were relaxed by a learned potential and then loosely by DFT, which in a few left the potential's cell as it was.", "A label such as Sn1 counts that element's sites, in the structure's order.", "The formation energy is relative to fcc Ca, grey Sn and orthorhombic S₈.", "The relaxed crystal is itself among the listed phases, one from the Materials Project.", "The gap in r²SCAN+rVV10 is typically 20 to 30% too narrow, by our tests."], "structure": {"cell": {"a": 6.866, "b": 7.134, "c": 8.988, "alpha": 105.22, "beta": 102.71, "gamma": 106.2}, "sites": [["Ca", "2i", 0.3692, 0.678, 0.2012], ["Sn", "1a", 0, 0, 0], ["Sn", "1b", 0, 0, 0.5], ["Sn", "2i", 0.3051, 0.671, 0.7401], ["S", "2i", 0.0413, 0.6484, 0.8753], ["S", "2i", 0.0953, 0.9034, 0.2428], ["S", "2i", 0.2908, 0.3526, 0.5561], ["S", "2i", 0.331, 0.9045, 0.5926], ["S", "2i", 0.3858, 0.2478, 0.0298]], "relaxed_in": "r²SCAN+rVV10", "before_relaxation": {"source": "a calculated one from the Alexandria database", "space_group": "P-1", "cell": {"a": 6.965, "b": 7.197, "c": 9.125, "alpha": 104.35, "beta": 103.79, "gamma": 105.93}, "sites": [["Ca", "2i", 0.3675, 0.6749, 0.1939], ["Sn", "1a", 0, 0, 0], ["Sn", "1b", 0, 0, 0.5], ["Sn", "2i", 0.3059, 0.6708, 0.7434], ["S", "2i", 0.0501, 0.6508, 0.8826], ["S", "2i", 0.1058, 0.9114, 0.2475], ["S", "2i", 0.2897, 0.3547, 0.5605], ["S", "2i", 0.3342, 0.9124, 0.6007], ["S", "2i", 0.3806, 0.2552, 0.0301]]}}, "values": {"formation_energy_eV_per_atom": -0.917, "energy_above_hull_meV_per_atom": 95, "cohesive_energy_eV_per_atom": 3.98, "band_gap_eV": 1.23, "gap_is_direct": false, "least_direct_gap_eV": 1.26, "density_g_per_cm3": 3.76, "volume_Å3_per_atom": 24.18, "magnetic_order": "none", "formation_energy_with_spin_orbit_eV_per_atom": -0.913, "band_gap_with_spin_orbit_eV": 1.24, "least_direct_gap_with_spin_orbit_eV": 1.26, "dimensions_of_bonding": 3, "is_polar": false, "nearest_neighbours_Å": {"Sn–S": 2.38, "Ca–S": 2.82}, "neighbours": {"Ca": "8 S at 2.82 to 3.57 Å", "Sn1 and Sn2": "6 S at 2.47 to 2.65 Å [SnS₆ octahedron, angles 78 to 102°]", "Sn3": "4 S (1 at 2.38, 2 at 2.39 and 1 at 2.42 Å) [SnS₄ tetrahedron, angles 99 to 117°]", "S1 and S5": "2 Sn at 2.39 to 2.65 Å (Sn–S–Sn 114 to 122°) and 2 Ca at 2.91 to 3.19 Å", "S2 and S3": "2 Sn at 2.39 to 2.58 Å (Sn–S–Sn 122 to 129°) and 1 Ca at 2.82 to 2.92 Å", "S4": "2 Sn at 2.38 and 2.58 Å (117° apart) and 2 Ca at 2.92 and 3.57 Å"}, "shortest_distances_of_other_pairs_Å": {"Ca–Sn": 3.84}, "lowest_mixture_of_other_formulas": [{"formula": "SnS2", "space_group": "P-3m1", "share_of_atoms": 0.75, "formation_energy_eV_per_atom": -0.521, "structure_is_from": "the Materials Project"}, {"formula": "CaS", "space_group": "Fm-3m", "share_of_atoms": 0.25, "formation_energy_eV_per_atom": -2.485, "structure_is_from": "the Materials Project"}], "energy_above_that_mixture_meV_per_atom": 95}, "notes_on_the_results": {"notes": ["Through its 8 S, Ca shares edges with 3 Ca and 6 Sn, and corners with 4 Sn. Through its 6 S, Sn1 shares edges with 4 Ca, and corners with 2 Ca and 6 Sn (Sn–S–Sn 114 to 129°). Through its 6 S, Sn2 shares edges with 4 Ca, and corners with 6 Sn (Sn–S–Sn 117 to 129°). Through its 4 S, Sn3 shares edges with 2 Ca, and corners with 3 Ca and 4 Sn (Sn–S–Sn 114 to 122°).", "Another structure of this formula, one from the Materials Project in space group Pbam, lies 18 meV per atom below the crystal. That structure has a formation energy of −0.935 eV per atom and 23.2 Å³ per atom, and is listed with 32 atoms in its primitive cell. On its own mesh of k-points, that structure's gap is 1.4 eV in r²SCAN+rVV10.", "No moments survive from a start with parallel spins.", "The band gap is indirect, from a point near k = (0.23, 0.25, −0.33) to Γ. The least direct gap lies at Γ. Here k is in the reciprocal axes of the conventional cell."], "on_the_method": {"known_error": "On compounds with a large volume per atom in our tests, it missed measured formation enthalpies by 0.06 eV per atom and volumes by 1.7% on average. Its competing phases and elements may have used any of our builds. Put on one zero, their energies agreed within 0.13 meV per atom in nine of ten, but about one magnetic run in fifty ended in another state."}}, "run_times": {"relaxation_and_ground_state": ["The learned potential PET-MAD, first guess at the structure, which DFT may not use (16 atoms): 15 s on 4 vCPUs (AMD EPYC).", "r²SCAN+rVV10 single point, 2 runs (16 atoms): 11 s (36 k-points, spin-polarised) and 12 s (120 k-points) on 16 vCPUs (AMD EPYC).", "r²SCAN+rVV10 single point (16 atoms, 18 k-points): 10 s on 4 vCPUs (AMD EPYC).", "r²SCAN+rVV10 relaxation (16 atoms, 36 k-points, 6 steps): 10 s on 16 vCPUs (AMD EPYC).", "r²SCAN+rVV10 single point with band energies, 4 runs (16 atoms, 36 k-points): from 8 s (bands at 30 k-points) to 9 s (bands at 15 k-points) on 16 vCPUs (AMD EPYC), summing to 35 s.", "r²SCAN+rVV10+SOC single point with band energies (16 atoms, 18 k-points, bands at 13 k-points): 11 s on 16 vCPUs (AMD EPYC).", "Together these used 23 vCPU-minutes."]}}